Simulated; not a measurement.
{"formula": "CsSmCdSe3", "space_group": "Cmcm", "property": "an insulator's optical gap, which is its quasiparticle gap less the exciton's binding", "method": {"name": "G₀W₀ with the Wannier–Mott model, starting from the crystal as relaxed in r²SCAN+rVV10", "program": "dft", "as_run": ["Optical gap by G₀W₀, with the Wannier–Mott model in place of the Bethe–Salpeter equation, in the DFT code, from r²SCAN's states on its structure from r²SCAN+rVV10. Spin–orbit coupling, phonons and the ions' screening are left out."], "by_quantity": ["optical gap: G₀W₀ and the Wannier–Mott model, for the lowest exciton, which may be dark or indirect; with the binding by the Wannier–Mott model"], "in_general": "The lowest singlet exciton's binding energy is taken off G₀W₀'s gap from r²SCAN, which copper can make 1 eV too low. Spin–orbit coupling, phonons and the ions' screening are left out. The result missed 45 measured optical gaps above 3 eV by 0.4 eV on average, against HSE06's 0.8. It was 0.3 eV too high in d⁰ and f⁰ oxides under 5 eV, probably partly because our basis is incomplete, and averaged 0.3 too low above 5 eV. The DFT code calculates the quasiparticle levels and solves the equation. Our own scripts extrapolate both in k-points and basis, subtract the binding from the gap, and use the Wannier–Mott formula for an exciton that is too wide.", "caveats": ["No parameter was fitted to measurement, but r²SCAN is G₀W₀'s usual start here because it came nearest to measured gaps in tests, which may have included this crystal.", "Our PAW files hold the 4f electrons of Sm in the core, as those of a trivalent ion, so its 4f moments and levels are left out unless a method treats that shell by name."]}, "notes": ["Optical gap by G₀W₀, with the Wannier–Mott model in place of the Bethe–Salpeter equation, in the DFT code, from r²SCAN's states on its structure from r²SCAN+rVV10. Spin–orbit coupling, phonons and the ions' screening are left out.", "The 4f electrons of Sm are held in the core, so this is the gap between the other bands, and any 4f level inside it is missed. There is no harder PAW file with that core, so every run has the usual one for Sm."], "caution": "Some of these results are doubtful; see the notes after them.", "values": {"optical_gap_by_G₀W₀_and_the_Wannier–Mott_model_in_eV": "3.52 (with the binding by the Wannier–Mott model)", "energy_of_the_lowest_direct_exciton_by_G₀W₀_and_the_Wannier–Mott_model_in_eV": 3.52, "excess_of_the_least_direct_gap_over_the_band_gap_by_G₀W₀_before_the_exciton_in_eV": 0, "binding_energy_of_the_exciton_that_the_optical_gap_counts_in_eV": "0.11 (by the Wannier–Mott model)", "band_gap_by_G₀W₀_before_the_exciton_in_eV": 3.63, "is_found_to_have_a_dark_or_weak_lowest_exciton_with_no_bright_line_within_0.4_eV_(counted_as_no_if_its_brightness_isn't_calculated)": false}, "structure": {"cell": {"a": 4.306, "b": 15.795, "c": 11.225}, "sites": [["Cs", "4c", 0, 0.2572, 0.25], ["Sm", "4a", 0, 0, 0], ["Cd", "4c", 0, 0.5419, 0.25], ["Se", "4c", 0, 0.9399, 0.25], ["Se", "8f", 0, 0.3771, 0.5483]], "relaxed_in": "r²SCAN+rVV10", "starting_structure": "a measured one from the Crystallography Open Database"}, "notes_on_the_results": {"notes": ["Band gap by G₀W₀: 3.63 eV, direct, at Γ.", "The exciton is too wide for the equation's k-meshes, so its binding there isn't settled. The Wannier–Mott model stands in, with r²SCAN's masses and an electronic permittivity of 5.16 by perturbation theory. It gives a binding energy of 0.11 eV. The exciton's brightness isn't calculated.", "Optical gap: 3.52 eV, with a numerical error of about 0.08 eV."], "on_the_method": {"caveats": ["The exciton is too wide for the equation's k-meshes, so its binding there isn't settled. The Wannier–Mott model stands in, with r²SCAN's masses and an electronic permittivity of 5.16 by perturbation theory. It gives a binding energy of 0.11 eV."], "uncertainty_of_the_calculation": {"optical gap": "0.08 eV"}}}, "run_times": {"this_calculation": ["G₀W₀@r²SCAN quasiparticle energies with their ground state, 3 runs (12 atoms): from 23 s (10 k-points, 955 bands, 100 eV screening cutoff) to 51 s (4 k-points, 1,925 bands, 165 eV screening cutoff) on 16 vCPUs (AMD EPYC), summing to 1.8 min.", "G₀W₀@r²SCAN quasiparticle energies with their ground state, 2 runs (12 atoms, 4 k-points): 42 s (955 bands, 100 eV screening cutoff) and 1.7 min (1,021 bands, 105 eV screening cutoff) on 4 vCPUs (Intel Xeon).", "G₀W₀@r²SCAN quasiparticle energies with their ground state (12 atoms, 4 k-points, 3,722 bands, 260 eV screening cutoff): 2.6 min on 60 vCPUs (AMD EPYC).", "r²SCAN+rVV10 single point with band energies (12 atoms, 24 k-points, bands at 8 k-points): 13 s on 4 vCPUs (Intel Xeon).", "r²SCAN single point, 2 runs (12 atoms): 17 s (24 k-points) and 31 s (120 k-points) on 4 vCPUs (Intel Xeon).", "r²SCAN single point with band energies, 2 runs (12 atoms): 8 s (24 k-points, bands at 49 k-points) and 9 s (120 k-points, bands at 53 k-points) on 16 vCPUs (AMD EPYC).", "r²SCAN single point with band energies, 2 runs (12 atoms): 8 s (24 k-points, bands at 8 k-points) and 22 s (120 k-points, bands at 15 k-points) on 4 vCPUs.", "r²SCAN DFPT permittivity and Born charges with their ground state (12 atoms, 81 k-points, 768-point k-mesh for the field's response in a reduced basis): 6.5 min on 16 vCPUs (AMD EPYC).", "BSE@r²SCAN singlet and triplet excitons with their ground state and RPA screening, 4 runs (12 atoms, 10 valence and 6 conduction bands, 307 empty bands in the screening, 50 eV screening cutoff): from 39 s (20 k-points) to 6.2 min (81 k-points) on 16 vCPUs (AMD EPYC), summing to 11 min.", "Together these used 8.0 vCPU-hours."]}}